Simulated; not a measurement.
{"material": "Ag(111) on Ti₂N(110) (anti-rutile structure)", "family": "metal films on conducting carbides and nitrides", "design": {"metal": "Ag(111)", "substrate": "Ti2N(110)"}, "interface": "Ag(111) on Ti₂N(110) (anti-rutile structure)", "metal_structure": "fcc", "model": "A clean film on a clean face, at 0 K. It is strained to a common cell with at least six of its atoms to a layer, and never to a smaller one or a multiple of that, even where the two lattices match, so it usually meets the face at many different sites. The work of adhesion is the work to part them, or twice the metal's surface energy if that is less. The contact angle follows from it by the Young–Dupré equation.", "method": "r²SCAN+rVV10 with PAW at 450 eV, in the DFT code. The learned potential PET-MAD searched for the face's reconstruction and the film's placing, and DFT relaxed the lowest that it found, with the ceramic's lower half held and the film's outer layers rigid. There is no dipole correction. Each material's crystal and surface energy, and an insulator's band edges, were calculated once beforehand, and aren't among this design's timed runs.", "check_against_measurements": {"summary": "The work of adhesion was compared with published wetting, mostly read at second hand (Samsonov 1980, Xiao 1996, Nicholas 1998, Frage 2002, and others). Nearly all is of liquid drops, whose works were divided by 0.78, the median ratio of the liquids' measured tensions to the calculated surface energies. Only six pairs on these crystals were scored, too few for a verdict. Changes between Ag, Cu, Co and Ni on TiN were 0.89 J/m² off, against 1.68 for predicting none. The one change of substrate was 2.7 J/m² off, against a single doubtful angle for Co on ZrN, so the least change is supported only for a change of metal. On TiN and TiC, Ag, Cu, Co and Sn came out 0.5 to 1.2 J/m² too high. Pairs that reacted in the laboratory or were disputed were left out, though some are allowed here, such as Co on TiC. The angle was not scored, and the height is unchecked. Those six are all on the rock salt structure. Two that were found later, Cu on Mo₂C and Ag on Ti₂SnC, were missed by 0.1 and 0.2 J/m². The second was calculated to wet fully, so its value is just twice silver's surface energy. The other structures are unchecked, as are films of Sb, Bi and compounds.", "properties": {"work of adhesion": {"bar": "missed, with an error in a change of 1.30 J/m² where at most 0.45 was allowed, on 4 independent changes where 8 were needed", "least_change_taken_as_resolved": "1.5 J/m²"}}}, "work_of_adhesion_J_per_m2": 2.38, "work_to_part_J_per_m2": 2.38, "work_to_part_before_sides_relax_J_per_m2": 2.72, "work_to_part_by_PET_MAD_J_per_m2": 1.92, "given_back_as_sides_relax_J_per_m2": {"film": 0.32, "ceramic": 0.02}, "contact_angle_degrees": 23, "metal_surface_energy_J_per_m2": 1.24, "ceramic_surface_energy_mean_of_both_faces_J_per_m2": 2.87, "first_layer_above_highest_ceramic_atom_angstrom": 1.88, "first_layer_to_nearest_ceramic_atom": {"Ag–Ti": {"least_angstrom": 2.55, "mean_angstrom": 2.85, "film_atoms": 12, "film_atoms_near_the_least": 8, "near_means_within_angstrom": 0.35}, "Ag–N": {"least_angstrom": 2.66, "mean_angstrom": 3.48, "film_atoms": 12, "film_atoms_near_the_least": 2, "near_means_within_angstrom": 0.35}}, "in_the_top_angstrom_of_a_cell_of_the_bare_face": "1 Ti", "area_angstrom2": 84.1, "film_principal_strains": [0.0162, -0.0411], "angle_as_laid_between_film_shortest_in_plane_bond_and_face_shortest_repeat_degrees": 24.8, "k_mesh": [4, 3, 1], "crystals": ["Ti₂N is indexed in P42/mnm, with a = 4.925 Å, c = 3.019 Å, as DFT relaxed it. It started from the Crystallography Open Database's entry 1100031, which PET-MAD relaxed first."], "structure_relaxed_by_PET_MAD": {"cell_angstrom": [[-6.965, 3.019, 0.0], [-6.965, -9.056, 0.0], [0.0, 0.0, 29.92]], "elements": ["Ti", "Ti", "Ti", "Ti", "N", "N", "N", "N", "Ti", "Ti", "Ti", "Ti", "Ti", "Ti", "Ti", "Ti", "N", "N", "N", "N", "Ti", "Ti", "Ti", "Ti", "Ti", "Ti", "Ti", "Ti", "Ti", "Ti", "Ti", "Ti", "Ti", "Ti", "Ti", "Ti", "N", "N", "N", "N", "N", "N", "N", "N", "Ti", "Ti", "Ti", "Ti", "Ti", "Ti", "Ti", "Ti", "N", "N", "N", "N", "Ti", "Ti", "Ti", "Ti", "Ti", "Ti", "Ti", "Ti", "N", "N", "N", "N", "Ti", "Ti", "Ti", "Ti", "Ag", "Ag", "Ag", "Ag", "Ag", "Ag", "Ag", "Ag", "Ag", "Ag", "Ag", "Ag", "Ag", "Ag", "Ag", "Ag", "Ag", "Ag", "Ag", "Ag", "Ag", "Ag", "Ag", "Ag", "Ag", "Ag", "Ag", "Ag", "Ag", "Ag", "Ag", "Ag", "Ag", "Ag", "Ag", "Ag", "Ag", "Ag", "Ag", "Ag", "Ag", "Ag", "Ag", "Ag", "Ag", "Ag", "Ag", "Ag"], "positions_angstrom": [[-10.447, -6.04, 5.5], [-10.447, -3.021, 5.5], [-3.482, -0.002, 5.5], [-3.482, -3.021, 5.5], [-10.449, -4.53, 6.791], [-10.449, -1.511, 6.791], [-3.484, 1.507, 6.791], [-3.484, -1.511, 6.791], [-12.555, -4.53, 6.793], [-5.59, -4.53, 6.793], [-5.59, 1.507, 6.793], [-5.59, -1.511, 6.793], [-8.343, -4.53, 6.791], [-8.343, -1.511, 6.791], [-8.343, -7.548, 6.791], [-1.378, -1.511, 6.791], [-6.966, -6.039, 6.722], [-6.966, -3.02, 6.722], [-6.966, 3.017, 6.722], [-6.966, -0.002, 6.722], [-10.448, -6.038, 8.202], [-10.448, -3.02, 8.202], [-3.483, -0.001, 8.202], [-3.483, -3.02, 8.202], [-6.966, -6.037, 8.864], [-6.966, -3.019, 8.864], [-0.001, -0.0, 8.864], [-6.966, -0.0, 8.864], [-9.032, -4.528, 10.272], [-9.032, -1.509, 10.272], [-9.032, -7.546, 10.272], [-2.067, -1.509, 10.272], [-11.863, -4.528, 10.272], [-4.898, -4.528, 10.272], [-4.898, 1.509, 10.272], [-4.898, -1.509, 10.272], [-6.965, -4.528, 10.272], [-6.965, -1.509, 10.272], [-6.965, -7.546, 10.272], [-6.965, 1.509, 10.272], [-10.447, -6.037, 10.272], [-10.447, -3.019, 10.272], [-3.482, 0.0, 10.272], [-3.482, -3.019, 10.272], [-6.962, -6.034, 11.676], [-6.957, -3.021, 11.679], [-6.967, 3.018, 11.668], [-6.96, 0.002, 11.673], [-10.445, -6.043, 12.361], [-10.452, -3.032, 12.345], [-3.481, 0.005, 12.356], [-3.487, -3.018, 12.34], [-10.448, -4.529, 13.818], [-10.455, -1.507, 13.758], [-3.486, 1.506, 13.846], [-3.478, -1.526, 13.776], [-12.548, -4.525, 13.772], [-5.591, -4.531, 13.789], [-5.584, 1.507, 13.767], [-5.588, -1.515, 13.795], [-8.347, -4.53, 13.772], [-8.346, -1.515, 13.736], [-8.347, -7.535, 13.775], [-1.375, -1.508, 13.768], [-6.969, -6.036, 13.747], [-6.966, -3.023, 13.762], [-6.949, 3.022, 13.735], [-6.97, -0.004, 13.757], [-10.458, -6.027, 15.143], [-10.422, -2.983, 15.091], [-3.492, -0.048, 15.111], [-3.452, -3.037, 15.093], [-12.783, -3.603, 16.641], [-16.895, -1.05, 17.441], [-14.035, -1.032, 17.033], [-14.721, -5.896, 16.353], [-19.034, -3.113, 17.325], [-15.563, -3.438, 17.139], [-16.266, -7.967, 17.306], [-20.403, -5.426, 16.637], [-17.54, -5.384, 17.599], [-18.185, -10.457, 17.36], [-22.345, -7.615, 16.857], [-19.159, -7.85, 16.968], [-14.233, -2.653, 19.529], [-11.365, -2.96, 19.695], [-15.399, -0.15, 19.637], [-15.911, -4.954, 19.728], [-13.125, -5.158, 19.659], [-17.185, -2.525, 19.709], [-17.77, -7.226, 19.69], [-14.813, -7.46, 19.61], [-19.004, -4.709, 19.769], [-19.51, -9.445, 19.628], [-16.565, -9.726, 19.622], [-20.675, -6.954, 19.297], [-15.661, -1.826, 22.067], [-12.759, -2.077, 22.067], [-9.857, -2.329, 22.067], [-17.403, -4.09, 22.067], [-14.501, -4.341, 22.067], [-11.599, -4.593, 22.067], [-19.144, -6.354, 22.067], [-16.242, -6.605, 22.067], [-13.34, -6.857, 22.067], [-20.885, -8.617, 22.067], [-17.983, -8.869, 22.067], [-15.081, -9.12, 22.067], [-12.953, -3.67, 24.42], [-17.016, -0.903, 24.42], [-14.114, -1.155, 24.42], [-14.694, -5.934, 24.42], [-18.757, -3.167, 24.42], [-15.855, -3.419, 24.42], [-16.435, -8.198, 24.42], [-20.498, -5.431, 24.42], [-17.596, -5.683, 24.42], [-18.176, -10.462, 24.42], [-22.239, -7.695, 24.42], [-19.337, -7.946, 24.42]]}, "structure_relaxed_by_DFT": {"cell_angstrom": [[-6.965, 3.019, 0.0], [-6.965, -9.056, 0.0], [0.0, 0.0, 29.92]], "elements": ["Ti", "Ti", "Ti", "Ti", "N", "N", "N", "N", "Ti", "Ti", "Ti", "Ti", "Ti", "Ti", "Ti", "Ti", "N", "N", "N", "N", "Ti", "Ti", "Ti", "Ti", "Ti", "Ti", "Ti", "Ti", "Ti", "Ti", "Ti", "Ti", "Ti", "Ti", "Ti", "Ti", "N", "N", "N", "N", "N", "N", "N", "N", "Ti", "Ti", "Ti", "Ti", "Ti", "Ti", "Ti", "Ti", "N", "N", "N", "N", "Ti", "Ti", "Ti", "Ti", "Ti", "Ti", "Ti", "Ti", "N", "N", "N", "N", "Ti", "Ti", "Ti", "Ti", "Ag", "Ag", "Ag", "Ag", "Ag", "Ag", "Ag", "Ag", "Ag", "Ag", "Ag", "Ag", "Ag", "Ag", "Ag", "Ag", "Ag", "Ag", "Ag", "Ag", "Ag", "Ag", "Ag", "Ag", "Ag", "Ag", "Ag", "Ag", "Ag", "Ag", "Ag", "Ag", "Ag", "Ag", "Ag", "Ag", "Ag", "Ag", "Ag", "Ag", "Ag", "Ag", "Ag", "Ag", "Ag", "Ag", "Ag", "Ag"], "positions_angstrom": [[-10.447, -6.04, 5.5], [-10.447, -3.021, 5.5], [-3.482, -0.002, 5.5], [-3.482, -3.021, 5.5], [-10.449, -4.53, 6.791], [-10.449, -1.511, 6.791], [-3.484, 1.507, 6.791], [-3.484, -1.511, 6.791], [-12.555, -4.53, 6.793], [-5.59, -4.53, 6.793], [-5.59, 1.507, 6.793], [-5.59, -1.511, 6.793], [-8.343, -4.53, 6.791], [-8.343, -1.511, 6.791], [-8.343, -7.548, 6.791], [-1.378, -1.511, 6.791], [-6.966, -6.039, 6.722], [-6.966, -3.02, 6.722], [-6.966, 3.017, 6.722], [-6.966, -0.002, 6.722], [-10.448, -6.038, 8.202], [-10.448, -3.02, 8.202], [-3.483, -0.001, 8.202], [-3.483, -3.02, 8.202], [-6.966, -6.037, 8.864], [-6.966, -3.019, 8.864], [-0.001, -0.0, 8.864], [-6.966, -0.0, 8.864], [-9.032, -4.528, 10.272], [-9.032, -1.509, 10.272], [-9.032, -7.546, 10.272], [-2.067, -1.509, 10.272], [-11.863, -4.528, 10.272], [-4.898, -4.528, 10.272], [-4.898, 1.509, 10.272], [-4.898, -1.509, 10.272], [-6.965, -4.528, 10.272], [-6.965, -1.509, 10.272], [-6.965, -7.546, 10.272], [-6.965, 1.509, 10.272], [-10.447, -6.037, 10.272], [-10.447, -3.019, 10.272], [-3.482, 0.0, 10.272], [-3.482, -3.019, 10.272], [-6.965, -6.034, 11.671], [-6.958, -3.022, 11.678], [-6.963, 3.017, 11.666], [-6.961, 0.001, 11.671], [-10.448, -6.038, 12.357], [-10.451, -3.029, 12.345], [-3.484, 0.003, 12.351], [-3.489, -3.02, 12.341], [-10.448, -4.527, 13.798], [-10.454, -1.508, 13.738], [-3.488, 1.504, 13.81], [-3.476, -1.527, 13.749], [-12.562, -4.53, 13.771], [-5.6, -4.534, 13.797], [-5.593, 1.512, 13.768], [-5.595, -1.512, 13.803], [-8.337, -4.53, 13.777], [-8.337, -1.515, 13.755], [-8.343, -7.534, 13.76], [-1.364, -1.516, 13.766], [-6.973, -6.038, 13.776], [-6.964, -3.024, 13.799], [-6.954, 3.024, 13.766], [-6.967, -0.006, 13.787], [-10.442, -6.032, 15.113], [-10.435, -2.977, 15.075], [-3.486, -0.055, 15.081], [-3.455, -3.036, 15.077], [-12.776, -3.595, 16.623], [-16.873, -1.074, 17.371], [-14.035, -1.01, 16.986], [-14.712, -5.904, 16.305], [-19.041, -3.12, 17.218], [-15.54, -3.449, 17.074], [-16.252, -7.952, 17.24], [-20.418, -5.449, 16.584], [-17.545, -5.364, 17.518], [-18.206, -10.461, 17.295], [-22.367, -7.611, 16.831], [-19.15, -7.843, 16.928], [-14.233, -2.651, 19.458], [-11.364, -2.978, 19.585], [-15.404, -0.155, 19.546], [-15.91, -4.964, 19.608], [-13.134, -5.159, 19.536], [-17.191, -2.545, 19.603], [-17.771, -7.234, 19.572], [-14.809, -7.468, 19.529], [-19.012, -4.712, 19.655], [-19.517, -9.45, 19.542], [-16.576, -9.735, 19.513], [-20.686, -6.963, 19.232], [-15.666, -1.819, 21.917], [-12.764, -2.07, 21.917], [-9.862, -2.322, 21.917], [-17.408, -4.083, 21.917], [-14.506, -4.334, 21.917], [-11.604, -4.586, 21.917], [-19.149, -6.347, 21.917], [-16.247, -6.598, 21.917], [-13.345, -6.85, 21.917], [-20.89, -8.611, 21.917], [-17.988, -8.862, 21.917], [-15.086, -9.114, 21.917], [-12.958, -3.663, 24.27], [-17.021, -0.896, 24.27], [-14.119, -1.148, 24.27], [-14.699, -5.927, 24.27], [-18.762, -3.16, 24.27], [-15.86, -3.412, 24.27], [-16.44, -8.191, 24.27], [-20.503, -5.424, 24.27], [-17.601, -5.676, 24.27], [-18.182, -10.455, 24.27], [-22.244, -7.688, 24.27], [-19.342, -7.94, 24.27]]}, "run_times": ["search of a film's placings with PET-MAD (120 atoms): 52 s on 16 vCPUs (Intel Xeon).", "r²SCAN+rVV10 relaxation of a slab, 5 runs (48 to 120 atoms): 103 to 820 s each on 16 vCPUs (AMD EPYC, Intel Xeon)."]}